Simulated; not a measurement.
{"formula": "Ni2CoSi", "space_group": "P4/mmm", "property": "altermagnetism and spin splitting", "method": {"name": "r²SCAN", "program": "dft", "known_error": "Its classing of a given order agreed with a second analysis for all 137 antiferromagnets in our tests, so it is as sure as the calculated order and structure."}, "notes": ["The remaining notes are on the crystal's structure and ground state.", "r²SCAN puts the magnetic metals Cr, Fe and Co too low in energy beside many of their compounds, so one that has been made can seem unstable, most of all where that element is among its competing phases.", "r²SCAN can give a metal moments that are too large, or that the real one lacks, and can choose the wrong order."], "values": {"is_altermagnet": false, "largest_spin_moment_within_a_sphere_μB": 1.13}, "structure": {"cell": {"a": 3.437, "c": 3.534}, "sites": [["Ni", "2e", 0, 0.5, 0.5], ["Co", "1a", 0, 0, 0], ["Si", "1c", 0.5, 0.5, 0]], "relaxed_in": "r²SCAN", "starting_structure": "a calculated one from the Alexandria database"}, "ground_state": {"method": "r²SCAN", "program": "dft", "energy_above_hull_meV_per_atom": 69, "magnetic_order": "antiferromagnetic"}, "notes_on_the_results": {"notes": ["In the calculated order, spins are parallel out to 3.44 Å, and opposed in half of the Co–Co pairs at 3.53 Å and in none at 4.86 Å. The real crystal's pattern can be another.", "It isn't an altermagnet, since a translation takes one spin's atoms to the other's, which makes the two spins' bands the same at every k-point. None of the orders that were searched is one."]}}